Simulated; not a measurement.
{"property": "hyperfine couplings of a paramagnetic defect, as ESR and ENDOR would see them", "host": "β-Si₃N₄", "formula": "Si3N4", "defect": "O on a site of N next to P on a site of Si", "symbol": "O_N–P_Si", "charge": 1, "spin_S": "1/2", "lies_on": "site 1 of N's 2 kinds (3 Si at a mean 1.73 Å in the crystal)", "method": "Every coupling is calculated by DFT, and not measured, in the plane-wave PAW program VASP 6.6.1 (a patched build), with the tensors as in Szász, Hornos, Marsman and Gali (Phys. Rev. B 88, 075202). Each is under its method's name: the screened hybrid HSE06; DD-PBE0, an unscreened hybrid with a share of 1/ε∞ = 0.248 of exact exchange (with ε∞ from r²SCAN in our DFT code); the meta-GGA r²SCAN; or the GGA PBEsol. With less exact exchange a trapped carrier tends to spread further. The cell has 168 sites, on r²SCAN's lattice from our DFT code, with the Γ point alone, a cutoff of 400 eV and the PAW files N, O, P_GW and Si_GW. The starting structure and the spin came from an earlier search over sites, shapes and spins, in r²SCAN and HSE06 in our DFT code. HSE06 relaxed it at that spin, aiming at forces under 0.05 eV/Å. Each method was then made self-consistent at that one structure and spin, from HSE06's orbitals. The contact term includes VASP's perturbative term for the core's polarisation at N and O, which VASP finds with a GGA's potential in every method. It leaves out the frozen core's polarisation at P and Si. The calculation is scalar-relativistic, with no spin–orbit coupling, and so has no g shift and no orbital term. It has no vibrations either. Nuclear spins, moments and abundances are from EasySpin's table, after Stone (IAEA INDC(NDS)-0658 and 0650).", "lab_check": "For nuclei other than transition-metal guests' own, the method passed its check against 73 measured couplings of 45 centres: HSE06's median error in a coupling's size was 7%, with 65 within 30%. DD-PBE0's was 7%, r²SCAN's 10% and PBEsol's 19%. HSE06's median error in 16 measured quadrupole couplings' sizes was 8%, and 58 of 71 centres had the point group of their source's model. Signs weren't checked, and many of the measured values were read from abstracts or from others' tables. Another 8 measured centres have no finished calculation.", "known_error": "In tests in HSE06 on a few centres, the largest coupling of the atom with the most spin changed by up to 7% in a cell twice as large (5 centres, in SiC, AlN, Si₃N₄ and HfO₂), by up to 3% with a higher cutoff and finer grids (9 centres), and by under 1% when relaxed further (10). In the first two of those tests, weaker couplings changed by up to 11% and 6%. All of those were at the Γ point. For five more centres in smaller cells of InGaZnO₄, In₂O₃ and ZnO, three of them at a mean-value point, the higher cutoff and finer grids changed none by over 4%. In narrower gaps the spin reaches further, and the errors are larger: for Se⁺ in Si, in PBEsol, 512 sites on a mesh changed the nearest Si's coupling by about 20%, and a weaker one by over a factor of two. Each PAW file was tested on a few small radicals or free ions, against all-electron X2C in PySCF in the same functional, with the coupling's operator by our own code. Each isotope below has VASP's error in a for the worst test with s-like spin, and for the worst with pure p or d spin, whose a comes from polarisation alone, where there was such a test. Those errors are percentages of the all-electron HSE06 value, and a positive one lies on the side away from zero. With p or d spin, much of r²SCAN's and PBEsol's difference from HSE06 in a is this error in the core's treatment, so b and the atoms' spins compare the functionals more fairly. The field gradients weren't tested in that way. Quadrupole couplings of B, Zn, Ga, Ge and In may be somewhat off. Searching 61 defects again, with three times the random moves, found a lower state at 7 of their 183 stable charges (4%).", "definitions": "Couplings are for H = S·A·I, with the state's whole spin S, and include the sign of the isotope's magnetic moment. The isotropic part a is the contact term. The axial part b is half of the dipolar principal value of largest size, so an axial tensor has a + 2b along its axis and a − b across it. At g = 2, 28.0 MHz splits a line by 1 mT. Vzz is the electric field gradient's principal value of largest size, and η is |Vxx − Vyy|/|Vzz|. In the methods other than HSE06, b and Vzz are from the principal values whose axes lie nearest to HSE06's. An atom's spin is the net spin, in electrons, of all the space that is nearer to it than to any other atom, so a vacancy's is shared among its neighbours. The parts by angular momentum are those within its PAW sphere, which misses much of a diffuse orbital and can take in some of a neighbour's. Places are in Å from the defect's middle. They and the axes are in the Cartesian frame of the primitive cell below. A small v is a vacancy.", "notes": ["In the search this charge was never the lowest, at any Fermi level in the gap, so it would be seen only out of equilibrium, as after light or irradiation."], "structure_in_HSE06": {"in_words": "One P lies between the sites, with 3 N at 1.65 to 1.66 Å. One O lies on a 3-fold site of N, with 2 Si at 1.65 Å. A 4-fold site of Si is empty, 1.11 Å from the P and 1.93 Å from the O. Those two atoms are 3.04 Å apart.", "atoms_as_element_x_y_z_spin": ["P 1.24 0.62 0.00 0.53", "O -1.51 -0.68 0.00 0.00", "Si -2.74 0.41 0.00 0.00", "N 0.10 1.81 0.00 0.13", "Si -1.56 -2.33 0.00 0.00", "N 1.21 -0.27 1.41 0.10", "N 1.21 -0.27 -1.41 0.10"]}, "spin_on_all_atoms_by_element": {"HSE06": {"N": 0.44, "O": 0.0, "P": 0.54, "Si": 0.03}, "DD-PBE0": {"N": 0.44, "O": 0.0, "P": 0.53, "Si": 0.03}, "r²SCAN": {"N": 0.45, "O": 0.0, "P": 0.53, "Si": 0.03}, "PBEsol": {"N": 0.46, "O": 0.0, "P": 0.49, "Si": 0.04}}, "isotopes": {"³¹P": {"I": "1/2", "γ/2π_MHz/T": 17.251, "natural_abundance_percent": 100.0, "tests_on_radicals": {"with s-like spin": {"all_electron_a_in_HSE06_MHz": 1159, "VASP's_error_percent": {"HSE06": 2, "r²SCAN": -4, "PBEsol": 3}}, "with pure p spin": {"all_electron_a_in_HSE06_MHz": 131, "VASP's_error_percent": {"HSE06": 14, "r²SCAN": -21, "PBEsol": 31}}, "VASP's_error_in_b_in_HSE06_percent": -1}}, "¹⁷O": {"I": "5/2", "γ/2π_MHz/T": -5.774, "Q_barn": -0.0256, "natural_abundance_percent": 0.038, "tests_on_radicals": {"with s-like spin": {"all_electron_a_in_HSE06_MHz": -275, "VASP's_error_percent": {"HSE06": 3, "r²SCAN": 15, "PBEsol": 6}}, "with pure p spin": {"all_electron_a_in_HSE06_MHz": -58.8, "VASP's_error_percent": {"HSE06": 5, "r²SCAN": 69, "PBEsol": 19}}, "VASP's_error_in_b_in_HSE06_percent": 2}}, "¹⁴N": {"I": "1", "γ/2π_MHz/T": 3.078, "Q_barn": 0.02044, "natural_abundance_percent": 99.632, "tests_on_radicals": {"with s-like spin": {"all_electron_a_in_HSE06_MHz": 127, "VASP's_error_percent": {"HSE06": 2, "r²SCAN": 13, "PBEsol": 5}}, "with pure p spin": {"all_electron_a_in_HSE06_MHz": 26.2, "VASP's_error_percent": {"HSE06": 6, "r²SCAN": 67, "PBEsol": 22}}, "VASP's_error_in_b_in_HSE06_percent": 3}}, "²⁹Si": {"I": "1/2", "γ/2π_MHz/T": -8.465, "natural_abundance_percent": 4.6832, "tests_on_radicals": {"with s-like spin": {"all_electron_a_in_HSE06_MHz": -416, "VASP's_error_percent": {"HSE06": 1, "r²SCAN": -5, "PBEsol": 2}}, "with pure p spin": {"all_electron_a_in_HSE06_MHz": -145, "VASP's_error_percent": {"HSE06": 3, "r²SCAN": -15, "PBEsol": 8}}, "VASP's_error_in_b_in_HSE06_percent": -1}}}, "about_the_shells": "No symmetry was imposed on the runs. The approximate point group has those of the crystal's operations that keep the nearby atoms within 0.07 Å (0.2 Å in a flexible network, if its bonds match), and the main spins and their couplings within 15%, in HSE06 or on a mesh if one was run. Spins and tensors are averaged over it, since the supercell and its k-point often have less symmetry than the defect. Where they split like nuclei by more than that, the group found is too low. A shell is the nuclei of one element that lie about as far from the defect's middle and whose principal values match within about 5% of the largest, by symmetry or by chance. Its values are their mean, and its place, neighbours and axis are those of one of them. Only the defect's own atoms, those with the most spin and the most strongly coupled are given, and none that lies nearly as close to the defect's image in the next cell. The values are for one frozen structure, whose spin can be gathered on fewer atoms than ESR finds. A real centre that hops or tunnels between like distortions shows their average, and one on another of the host's sites may differ.", "approximate_point_group": "Cs", "shells": [{"nucleus": "³¹P", "count": 1, "role": "the defect's own and the one with the most spin in HSE06", "place_Å": "1.24 0.61 0.00", "neighbours": "3 N at 1.65 to 1.66 Å", "spin_on_each_atom": {"HSE06": 0.535, "DD-PBE0": 0.534, "r²SCAN": 0.526, "PBEsol": 0.494}, "spin_in_its_sphere_in_HSE06": {"s": 0.096, "p": 0.232, "d": 0.03}, "isotropic_a_MHz": {"HSE06": 2044, "DD-PBE0": 2041, "r²SCAN": 2104, "PBEsol": 1968}, "axial_b_MHz": {"HSE06": 177, "DD-PBE0": 178, "r²SCAN": 171, "PBEsol": 154}, "principal_values_in_HSE06_MHz": [2398, 1869, 1864], "axis_of_b_in_HSE06": "0.92 0.40 0.00"}, {"nucleus": "¹⁷O", "count": 1, "role": "the defect's own", "place_Å": "-1.51 -0.68 0.00", "from_the_nearest_atom_with_the_most_spin_Å": 3.04, "neighbours": "2 Si at 1.65 Å", "spin_on_each_atom": {"HSE06": -0.001, "DD-PBE0": -0.001, "r²SCAN": -0.001, "PBEsol": 0.0}, "isotropic_a_MHz": {"HSE06": 0.55, "DD-PBE0": 0.56, "r²SCAN": 0.67, "PBEsol": 0.36}, "core's_part_of_a_in_HSE06_MHz": -0.04, "axial_b_MHz": {"HSE06": -0.13, "DD-PBE0": -0.13, "r²SCAN": -0.12, "PBEsol": -0.14}, "principal_values_in_HSE06_MHz": [0.7, 0.67, 0.28], "axis_of_b_in_HSE06": "0.87 0.49 0.00", "quadrupole_coupling_eQVzz/h_MHz": {"HSE06": -5.53, "DD-PBE0": -5.52, "r²SCAN": -5.37, "PBEsol": -5.2}, "η_in_HSE06": 0.3}, {"nucleus": "¹⁴N", "count": 2, "place_Å": "1.21 -0.27 1.41", "from_the_nearest_atom_with_the_most_spin_Å": 1.66, "neighbours": "1 P at 1.66 Å and 2 Si at 1.78 to 1.79 Å", "spin_on_each_atom": {"HSE06": 0.098, "DD-PBE0": 0.098, "r²SCAN": 0.098, "PBEsol": 0.098}, "spin_in_its_sphere_in_HSE06": {"s": 0.007, "p": 0.065}, "isotropic_a_MHz": {"HSE06": 17.1, "DD-PBE0": 17.1, "r²SCAN": 20.0, "PBEsol": 16.6}, "core's_part_of_a_in_HSE06_MHz": -5.05, "axial_b_MHz": {"HSE06": 5.53, "DD-PBE0": 5.53, "r²SCAN": 5.63, "PBEsol": 5.19}, "principal_values_in_HSE06_MHz": [28.2, 11.6, 11.5], "axis_of_b_in_HSE06": "0.48 0.81 -0.33", "quadrupole_coupling_eQVzz/h_MHz": {"HSE06": -2.73, "DD-PBE0": -2.73, "r²SCAN": -2.65, "PBEsol": -2.51}, "η_in_HSE06": 0.84}, {"nucleus": "¹⁴N", "count": 1, "place_Å": "0.10 1.81 0.00", "from_the_nearest_atom_with_the_most_spin_Å": 1.65, "neighbours": "1 P at 1.65 Å and 2 Si at 1.78 Å", "spin_on_each_atom": {"HSE06": 0.131, "DD-PBE0": 0.132, "r²SCAN": 0.133, "PBEsol": 0.132}, "spin_in_its_sphere_in_HSE06": {"s": 0.004, "p": 0.092}, "isotropic_a_MHz": {"HSE06": 7.55, "DD-PBE0": 7.5, "r²SCAN": 10.9, "PBEsol": 6.08}, "core's_part_of_a_in_HSE06_MHz": -7.59, "axial_b_MHz": {"HSE06": 7.78, "DD-PBE0": 7.78, "r²SCAN": 7.98, "PBEsol": 7.36}, "principal_values_in_HSE06_MHz": [23.1, -0.31, -0.14], "axis_of_b_in_HSE06": "1.00 0.04 0.00", "quadrupole_coupling_eQVzz/h_MHz": {"HSE06": -2.36, "DD-PBE0": -2.37, "r²SCAN": -2.32, "PBEsol": -2.17}, "η_in_HSE06": 0.64}, {"nucleus": "¹⁴N", "count": 1, "place_Å": "3.54 -0.62 0.00", "from_the_nearest_atom_with_the_most_spin_Å": 2.61, "neighbours": "3 Si at 1.74 to 1.75 Å", "spin_on_each_atom": {"HSE06": 0.058, "DD-PBE0": 0.059, "r²SCAN": 0.06, "PBEsol": 0.064}, "spin_in_its_sphere_in_HSE06": {"s": 0.002, "p": 0.036}, "isotropic_a_MHz": {"HSE06": 4.99, "DD-PBE0": 4.97, "r²SCAN": 6.51, "PBEsol": 3.69}, "core's_part_of_a_in_HSE06_MHz": -2.84, "axial_b_MHz": {"HSE06": 3.08, "DD-PBE0": 3.08, "r²SCAN": 3.26, "PBEsol": 3.21}, "principal_values_in_HSE06_MHz": [11.1, 1.92, 1.9], "axis_of_b_in_HSE06": "-0.59 0.80 0.00", "quadrupole_coupling_eQVzz/h_MHz": {"HSE06": -1.94, "DD-PBE0": -1.95, "r²SCAN": -1.9, "PBEsol": -1.74}, "η_in_HSE06": 0.2}, {"nucleus": "²⁹Si", "count": 2, "place_Å": "0.27 0.09 -2.87", "from_the_nearest_atom_with_the_most_spin_Å": 3.07, "neighbours": "4 N at 1.72 to 1.78 Å", "spin_on_each_atom": {"HSE06": 0.008, "DD-PBE0": 0.008, "r²SCAN": 0.008, "PBEsol": 0.009}, "spin_in_its_sphere_in_HSE06": {"s": 0.001, "p": 0.002, "d": 0.002}, "isotropic_a_MHz": {"HSE06": -6.08, "DD-PBE0": -6.06, "r²SCAN": -6.52, "PBEsol": -8.32}, "axial_b_MHz": {"HSE06": -1.11, "DD-PBE0": -1.11, "r²SCAN": -1.15, "PBEsol": -1.16}, "principal_values_in_HSE06_MHz": [-8.3, -5.21, -4.72], "axis_of_b_in_HSE06": "-0.35 0.68 -0.64"}, {"nucleus": "²⁹Si", "count": 2, "place_Å": "2.78 -1.14 1.47", "from_the_nearest_atom_with_the_most_spin_Å": 2.76, "neighbours": "4 N at 1.71 to 1.79 Å", "spin_on_each_atom": {"HSE06": 0.002, "DD-PBE0": 0.002, "r²SCAN": 0.002, "PBEsol": 0.004}, "spin_in_its_sphere_in_HSE06": {"s": 0.001, "p": 0.001, "d": 0.001}, "isotropic_a_MHz": {"HSE06": -5.08, "DD-PBE0": -5.1, "r²SCAN": -5.12, "PBEsol": -6.08}, "axial_b_MHz": {"HSE06": -1.33, "DD-PBE0": -1.33, "r²SCAN": -1.39, "PBEsol": -1.35}, "principal_values_in_HSE06_MHz": [-7.74, -3.89, -3.61], "axis_of_b_in_HSE06": "-0.31 0.82 -0.47"}, {"nucleus": "²⁹Si", "count": 2, "place_Å": "0.04 2.79 1.48", "from_the_nearest_atom_with_the_most_spin_Å": 2.89, "neighbours": "4 N at 1.70 to 1.78 Å", "spin_on_each_atom": {"HSE06": 0.002, "DD-PBE0": 0.002, "r²SCAN": 0.002, "PBEsol": 0.003}, "spin_in_its_sphere_in_HSE06": {"d": 0.001}, "isotropic_a_MHz": {"HSE06": 3.4, "DD-PBE0": 3.4, "r²SCAN": 3.63, "PBEsol": 2.68}, "axial_b_MHz": {"HSE06": -0.47, "DD-PBE0": -0.47, "r²SCAN": -0.49, "PBEsol": -0.46}, "principal_values_in_HSE06_MHz": [4.0, 3.74, 2.47], "axis_of_b_in_HSE06": "0.85 -0.26 -0.47"}], "agreement_between_methods": {"about": "Each is against HSE06. The overlap is 1 − Σ|s − s′|/Σ(|s| + |s′|) over all atoms, and is 1 where their spins are the same. The counts and the mean are over the shells above that have a principal value of 5 MHz or more in HSE06, and the mean is of the changes' sizes, in the principal value whose axis lies nearest to that of HSE06's largest. DD-PBE0 has nearly HSE06's share of exact exchange in this host, so their agreement is little test.", "DD-PBE0": {"overlap_of_the_atoms'_spins": 1.0, "shells_with_the_same_sign_of_a": "6 of 6", "same_strongest_shell": true, "mean_change_in_the_largest_principal_value_percent": 0}, "r²SCAN": {"overlap_of_the_atoms'_spins": 0.99, "shells_with_the_same_sign_of_a": "6 of 6", "same_strongest_shell": true, "mean_change_in_the_largest_principal_value_percent": 9}, "PBEsol": {"overlap_of_the_atoms'_spins": 0.96, "shells_with_the_same_sign_of_a": "6 of 6", "same_strongest_shell": true, "mean_change_in_the_largest_principal_value_percent": 12}}, "host_crystal": {"space_group": "P6_3/m", "primitive_cell_Å": ["0.0000 0.0000 -2.9061", "3.8027 -6.5865 0.0000", "-7.6055 0.0000 0.0000"], "supercell_matrix": [[0, 2, 1], [0, 1, -1], [-4, -1, 0]], "nearest_image_Å": 13.2}, "run_times": ["a rough start in PBEsol or PBEsol+U, an HSE06 relaxation, and the couplings in HSE06 and then in the three other methods, in VASP (168 atoms): 4,699 s on 16 vCPUs (AMD EPYC)."]}